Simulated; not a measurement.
{"formula": "BaAg2ZrS4", "space_group": "I222", "property": "refractive index and optical absorption", "method": {"name": "r²SCAN+rVV10 by independent particles, moved to HSE06's gap, without excitons, local fields, phonons or spin–orbit coupling", "program": "dft", "known_error": "In our tests on 54 crystals with direct gaps over 1.2 eV, it missed the refractive index measured below the gap by 3% on average, while Abbe numbers were about a quarter too high, and absorption near the edge was often only half the measured."}, "notes": ["The onsets share the error of HSE06's gap. In our tests on nine compounds of Cu with an early transition metal, HSE06 was usually too wide, by 0.3 eV on average, and in two such oxides of Ag it was within 0.25.", "Coordinates of k are in the reciprocal axes of the conventional cell.", "The remaining notes are on the crystal's structure and ground state.", "r²SCAN+rVV10 puts Cu's and Ag's filled d levels too high, so such a compound's gap is typically 0.6 to 1.1 eV too narrow, and can close."], "caution": "Some of these results are doubtful; see the notes after them.", "values": {"refractive_index_at_long_wavelengths": 2.55, "electronic_permittivity": 6.49, "refractive_index_at_589_nm": 2.83, "refractive_index_at_589_nm_by_polarisation": {"along a": 2.77, "along b": 2.92, "along c": 2.83}, "birefringence_at_long_wavelengths": 0.064, "birefringence_at_589_nm": 0.151, "abbe_number": null, "onset_of_direct_absorption_at_1_per_μm_eV": 1.91, "onset_above_band_gap_eV": 0.31, "onset_of_direct_absorption_at_10_per_μm_eV": 2.96, "direct_absorption_at_589_nm_per_μm": 2.9, "efficiency_of_an_ideal_solar_cell_0.5_μm_thick_by_direct_absorption_percent": 19.3}, "structure": {"cell": {"a": 6.613, "b": 7.245, "c": 8.259}, "sites": [["Ag", "4i", 0, 0, 0.3257], ["Ba", "2b", 0.5, 0, 0], ["Zr", "2d", 0, 0.5, 0], ["S", "8k", 0.1997, 0.3009, 0.1729]], "relaxed_in": "r²SCAN+rVV10", "starting_structure": "a calculated one from the Alexandria database"}, "ground_state": {"method": "r²SCAN+rVV10", "program": "dft", "energy_above_hull_meV_per_atom": 71, "magnetic_order": "none"}, "notes_on_the_results": {"notes": ["Every transition is moved up by 0.58 eV, which makes the least direct gap 1.87 eV, as in HSE06. The band gap in HSE06 is 1.60 eV, and without phonons nothing is absorbed between the two.", "The transition across r²SCAN+rVV10's least direct gap, at the zone-boundary point k = (0, 0, 1), is allowed: its Kane energy 2|p|²/m is 1.12 eV, as a mean over polarisations (0.00 along a, 0.00 along b and 3.4 along c).", "Some polarisation reaches 1 per μm at 1.87 eV, and at 2.54 eV all of them do, a spread of 0.67 eV. By axis, it is first reached at 2.54 eV along a, 2.04 eV along b and 1.87 eV along c.", "Up to 9 eV, the mean ε₂, smoothed, has a peak of 9.5 at 4.9 eV.", "Light of 589 nm lies above the direct gap, so the index there is the real part of a complex one, which we haven't tested and which can change fast with the wavelength. The mean index rises by 0.0684 from 656 to 486 nm, for an Abbe number of 26.8, which doesn't count, since the crystal absorbs at or near those wavelengths.", "Sunlight (AM1.5G) offers 25.4 mA/cm² above the band gap of 1.60 eV, of which a film 500 nm thick on a mirror, with no reflection at its front, absorbs 16.3 by direct transitions. With only the radiative loss of a perfect absorber with that gap, a film's efficiency would be 19.3%."]}, "run_times": {"this_property": ["HSE06 single point with band energies (8 atoms, 96 k-points, bands at 5 k-points): 43 s on 16 vCPUs (AMD EPYC).", "r²SCAN+rVV10 single point with independent-particle optics, 2 runs (8 atoms, 96 k-points): 26 s (1 k-point for the optics, 23 empty bands) and 3.9 min (47 empty bands) on 4 vCPUs (AMD EPYC).", "Together these used 29 vCPU-minutes."]}}